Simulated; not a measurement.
{"conductor": "CuAl2 (θ phase)", "boundary": "Σ5 (310)[001] symmetric tilt boundary", "disorientation_deg": 36.9, "guest": "Mo in place of Cu", "series": ["The resistance that guests add to the Σ5 (310)[001] symmetric tilt boundary of CuAl2 (θ phase)", "The resistance that Mo adds to conductors' grain boundaries"], "method": "Landauer transmission at zero bias between two semi-infinite perfect crystals, from plane-wave PAW DFT in our DFT code, in r²SCAN, PBEsol and LAK (the meta-GGA of Lebeda, Aschebrock and Kümmel), all on one structure. The junction's potential comes from a slab of 324 atoms, with about 15 Å or more of each crystal, k-points that span 38 Å or more, a Gaussian smearing of 0.1 eV and no search for lower electronic states. Each crystal's potential comes from a bulk run of its own. The plane waves fade out smoothly around 450 eV in r²SCAN, 360 eV in PBEsol and 570 eV in LAK. The conductance per area, G, is averaged over the electrons' energies at 300 K, with the atoms at rest, and is summed over 379 inequivalent k-points in r²SCAN, which the program refined. With G₁ and G₂ the perfect crystals' ballistic conductances, the specific resistance is 1/G − (1/G₁ + 1/G₂)/2, a formula that takes the arriving electrons' directions to be randomised. 1 fΩ m² is 10⁻¹⁵ Ω m². Those sizes and methods are of the cell with 1.1 guests per nm². The clean boundary has the same cutoffs, in its own repeat.", "structure_found_by": "The clean boundary is flat, ordered and at 0 K. 829 trials on interatomic potentials, ranked by the learned potential PET-MAD, proposed its forms, at the crystal's own composition. r²SCAN relaxed the best in a periodic bicrystal, whose boundaries are about 13 Å apart, and this is the lowest that ended soundly, or the simplest that ties with it. It was then set between two perfect crystals at r²SCAN's lattice, which were held at the offset of that bicrystal's grains, and r²SCAN relaxed the 21 Å between them again, in a slab with about 7 Å or more of each. At 1.1 guests per nm², a learned potential proposed the guest's sites, r²SCAN relaxed 5 of them, and the lowest sound one was taken. Every cell was relaxed as a bicrystal with guests at one of its two boundaries, whose grains could part and slide, and then between perfect crystals as the clean one was. The guests are an ordered array, and not a random one. The dilute guest had no moment over 0.1 μB, so no cell has spin.", "tests": "On 15 ordered grain boundaries in 11 conductors, 25 Å of each crystal in the slab changed the resistance by at most 0.5%. Relaxing a region about 10 Å thicker around each of those boundaries changed its resistance by at most 2%. As a second code, SIESTA with TBtrans repeated 200 of our smaller ordered boundaries in PBEsol, on the same structures and by the same formula. Of those, 95 had a guest, and 183 were drawn at random. It gave no result on 2 more. Our DFT code's whole resistance differed from SIESTA's by a median 1.3%, and by at most 20%. In seven null tests, in which the guest was the host's own atom in a shaken supercell, the resistance came within 1.5% of the clean boundary's, and our margin for a real change is twice that. Without the refined run, what the guests add in the main method moved by a median 0.2% of the clean boundary's resistance, and by at most 3%, in 51 cells of 19 cases. A null test at copper's coherent twin was then 3.6% off, so without that run the margin is 7% at a boundary that reflects under a tenth.", "lab_check": "We found no usable measurement of what a known amount of an impurity adds to a boundary's resistance. On elemental metals' clean boundaries this method missed its lab check, as in earlier studies, since real polycrystals resisted up to several times as much.", "doubts": ["Some of these results are doubtful; see the notes after them."], "the_dilute_site": {"about": "In r²SCAN, PBEsol and RPBE, on r²SCAN's structures, scaled to each method's lattice, at a fixed length and at 0 K. A negative energy favours the boundary over the guest's lowest such site in the bulk. In 20 tests, twice the area moved such an energy by about 0.04 eV on average (3 to 6% of the mean size), and by 0.2 eV at most. The lab check above isn't of these energies.", "sort": "in place of Cu", "distance_from_the_boundary's_plane_A": 1.72, "segregation_energy_eV": {"r²SCAN": -0.14, "PBEsol": 0.03, "RPBE": -0.05}}, "by_coverage": [{"guests_per_nm2": 1.1, "guests'_spacing_along_their_rows_and_between_those_A": [9.6, 9.5], "doubts": ["Some of these results are doubtful; see the notes after them."], "results": {"r²SCAN": {"specific_resistance_fOhm_m2": 0.823, "conductance_per_fOhm_m2": 0.5255, "perfect_crystal's_ballistic_conductance_per_fOhm_m2": 0.926, "percent_of_channels_reflected": 43.2, "program's_estimate_of_the_k_sum's_error_in_the_conductance_percent": 0.9}, "PBEsol": {"specific_resistance_fOhm_m2": 0.764, "conductance_per_fOhm_m2": 0.5526, "perfect_crystal's_ballistic_conductance_per_fOhm_m2": 0.957, "percent_of_channels_reflected": 42.2, "program's_estimate_of_the_k_sum's_error_in_the_conductance_percent": 0.9}, "LAK": {"specific_resistance_fOhm_m2": 0.851, "conductance_per_fOhm_m2": 0.5127, "perfect_crystal's_ballistic_conductance_per_fOhm_m2": 0.909, "percent_of_channels_reflected": 43.6, "program's_estimate_of_the_k_sum's_error_in_the_conductance_percent": 0.9}}, "clean_boundary's_specific_resistance_fOhm_m2": {"r²SCAN": 0.502, "PBEsol": 0.447, "LAK": 0.524}, "added_resistance_fOhm_m2": {"r²SCAN": 0.321, "PBEsol": 0.317, "LAK": 0.327}, "added_as_percent_of_the_clean": {"r²SCAN": 64, "PBEsol": 71, "LAK": 62}, "agreement": "All 3 methods with a value have it raise the resistance, by 62% to 71%.", "in_r²SCAN": {"guest's_neighbours_within_1.25_times_its_shortest_bonds_A": {"Al": [2.59, 2.62, 2.62, 2.65, 2.67, 2.67, 2.8, 2.9, 2.94], "Cu": [2.6, 2.86]}, "widening_over_the_clean_boundary_A": 0.05, "grains'_slide_from_the_start_A": 0.14, "largest_change_in_a_distance_under_3.5_A_from_the_start_A": 0.05, "guest's_Bader_charge_e": "left out, as the program doubted its basins"}, "notes_on_the_results": {"doubts": ["In r²SCAN and PBEsol and LAK this cell or the clean one lacks the second, refined self-consistent run, so their difference is less sure."]}}], "the_boundary": {"about": "In r²SCAN, for the clean boundary in the periodic bicrystal. A bond joins unlike atoms within 3.2 Å. An atom is disturbed if its neighbours lie, as a root mean square, over a tenth of the shortest bond from their places in either grain.", "lattice_constants_A": [6.001, 6.001, 4.8], "energy_J_m2": 0.273, "excess_volume_A3_per_A2": 0.07, "repeat's_area_A2": 45.5, "the_boundary's_plane_is": "a mirror", "disturbed_atoms_per_nm2": 22.0, "net_bonds_missing_per_nm2": 0.0, "shortest_distances_A": {"bicrystal": {"Al–Al": 2.64, "Al–Cu": 2.38, "Cu–Cu": 2.35}, "bulk": {"Al–Al": 2.7, "Al–Cu": 2.56, "Cu–Cu": 2.4}}}, "structure_at_1.1_guests_per_nm2": {"guest's_place_among_the_atoms_between_counted_from_0": 54, "repeat_in_the_plane_A": [[9.5995, 0.0, 0.0], [-2.3999, 9.4891, 0.0]], "lower_crystal": {"fills_the_heights_below_A": 2.876, "vectors_A": [[4.7997, 0.0, 0.0], [-2.3999, 9.4891, 0.0], [-2.3999, 3.7956, 1.8978]], "atoms_A": [["Cu", 1.224, 2.844, 5.723], ["Cu", 3.623, 2.844, 5.723], ["Al", 0.024, -0.607, 7.88], ["Al", 2.423, 4.397, 7.361], ["Al", 0.024, 2.584, 7.965], ["Al", 2.423, 1.206, 7.276]]}, "atoms_between_A": [["Al", 4.828, 3.102, 3.49], ["Al", 0.018, 3.101, 3.486], ["Al", 4.826, 6.303, 3.558], ["Al", 0.019, 6.303, 3.554], ["Cu", 1.225, 8.54, 3.827], ["Cu", 3.625, 8.544, 3.826], ["Cu", 6.028, 8.539, 3.816], ["Cu", -1.174, 8.54, 3.828], ["Al", 2.431, 1.289, 4.081], ["Al", 7.234, 1.29, 4.091], ["Al", 2.425, 4.477, 4.167], ["Al", 7.225, 4.481, 4.178], ["Al", 2.437, 6.908, 5.361], ["Al", 7.238, 6.905, 5.381], ["Al", 4.83, 0.595, 5.47], ["Al", 0.032, 0.6, 5.459], ["Cu", 1.23, 2.83, 5.704], ["Cu", 3.639, 2.828, 5.724], ["Cu", 6.033, 2.832, 5.737], ["Cu", 8.434, 2.841, 5.748], ["Al", 0.012, 5.093, 5.955], ["Al", 4.859, 5.091, 5.951], ["Al", 0.035, 8.287, 6.071], ["Al", 4.851, 8.281, 6.059], ["Al", 2.43, 4.476, 7.185], ["Al", 7.26, 1.19, 7.293], ["Al", 2.446, 1.212, 7.309], ["Al", 7.229, 4.41, 7.344], ["Cu", 3.658, 6.648, 7.594], ["Cu", 1.243, 6.667, 7.598], ["Cu", 6.055, 6.646, 7.614], ["Cu", -1.135, 6.615, 7.64], ["Al", 7.237, 8.866, 7.878], ["Al", 2.441, 8.886, 7.898], ["Al", 0.058, 2.578, 7.979], ["Al", 4.854, 2.572, 7.989], ["Al", 4.852, 5.023, 9.192], ["Al", 0.041, 8.149, 9.274], ["Al", 0.154, 4.98, 9.287], ["Al", 4.836, 8.106, 9.33], ["Al", 2.439, 3.291, 9.522], ["Cu", 6.063, 0.871, 9.526], ["Cu", 1.225, 0.854, 9.535], ["Cu", 8.441, 0.943, 9.579], ["Cu", 3.626, 0.97, 9.602], ["Al", 7.327, 3.21, 9.696], ["Al", 2.437, 6.317, 9.772], ["Al", 7.238, 6.344, 9.839], ["Al", 5.073, 2.576, 10.971], ["Al", 2.403, 8.704, 11.074], ["Al", 6.972, 8.688, 11.124], ["Al", 0.143, 2.528, 11.135], ["Cu", 8.388, 4.729, 11.355], ["Cu", 5.997, 4.781, 11.418], ["Mo", 1.63, 4.682, 11.649], ["Al", 2.223, 0.094, 11.713], ["Cu", 2.843, 2.382, 11.725], ["Al", 4.349, 6.716, 11.749], ["Al", 0.06, 6.813, 11.773], ["Al", 7.064, 0.75, 11.892], ["Al", 4.191, 4.271, 13.023], ["Al", 4.446, 1.162, 13.274], ["Cu", 5.74, 8.377, 13.342], ["Al", 6.817, 3.165, 13.36], ["Cu", 3.365, 8.474, 13.376], ["Al", 6.959, 6.062, 13.385], ["Cu", -1.456, 8.299, 13.396], ["Al", -0.21, 1.089, 13.392], ["Al", -0.226, 4.252, 13.403], ["Cu", 0.967, 8.385, 13.514], ["Al", 2.135, 6.214, 13.717], ["Al", 2.019, 2.964, 13.958], ["Al", 6.939, 0.699, 14.876], ["Al", 2.137, 0.509, 15.007], ["Al", 4.563, 6.909, 15.021], ["Al", -0.326, 6.886, 15.127], ["Cu", 5.705, 4.665, 15.204], ["Cu", 8.066, 4.669, 15.361], ["Cu", 3.327, 4.704, 15.386], ["Cu", 0.923, 4.711, 15.493], ["Al", 4.517, 2.476, 15.582], ["Al", 6.917, 8.697, 15.644], ["Al", 2.194, 8.743, 15.65], ["Al", -0.271, 2.487, 15.688], ["Al", 6.903, 6.294, 16.883], ["Al", 2.143, 6.351, 16.914], ["Al", 6.891, 3.165, 16.98], ["Al", 2.152, 3.122, 17.026], ["Cu", 5.747, 0.911, 17.177], ["Cu", 8.124, 0.888, 17.185], ["Cu", 3.347, 0.888, 17.222], ["Cu", 0.935, 0.872, 17.225], ["Al", 4.526, 8.136, 17.456], ["Al", -0.259, 8.146, 17.522], ["Al", 4.538, 4.942, 17.576], ["Al", -0.317, 4.946, 17.646], ["Al", 4.535, 2.528, 18.784], ["Al", -0.276, 2.503, 18.787], ["Al", 2.149, 8.852, 18.87], ["Al", 6.926, 8.841, 18.866], ["Cu", 5.725, 6.606, 19.106], ["Cu", 3.33, 6.604, 19.131], ["Cu", -1.475, 6.604, 19.144], ["Cu", 0.932, 6.604, 19.147], ["Al", 6.919, 4.361, 19.395], ["Al", 2.129, 4.37, 19.415], ["Al", 6.921, 1.157, 19.459], ["Al", 2.134, 1.153, 19.475], ["Al", -0.274, 8.236, 20.692], ["Al", 4.527, 8.241, 20.678], ["Al", -0.279, 5.042, 20.78], ["Al", 4.532, 5.043, 20.764], ["Cu", 3.324, 2.8, 21.025], ["Cu", 0.924, 2.799, 21.021], ["Cu", 8.122, 2.795, 21.023], ["Cu", 5.726, 2.8, 21.018], ["Al", 4.527, 0.559, 21.283], ["Al", 9.325, 0.556, 21.28], ["Al", 2.132, 6.859, 21.379], ["Al", 6.923, 6.855, 21.368], ["Al", 2.126, 4.44, 22.572], ["Al", 6.927, 4.441, 22.57], ["Al", 2.127, 1.242, 22.654], ["Al", 6.926, 1.244, 22.654], ["Cu", 3.328, 8.494, 22.926], ["Cu", 0.929, 8.495, 22.926], ["Cu", -1.473, 8.494, 22.928], ["Cu", 5.729, 8.494, 22.919], ["Al", 4.532, 6.251, 23.181], ["Al", -0.268, 6.255, 23.187], ["Al", 4.528, 3.053, 23.258], ["Al", -0.273, 3.056, 23.257]], "upper_crystal": {"fills_the_heights_above_A": 23.871, "vectors_A": [[-4.7997, 0.0, 0.0], [2.3999, -9.4891, 0.0], [2.3999, -3.7956, 1.8978]], "atoms_A": [["Cu", 0.931, 0.897, 17.228], ["Cu", -1.469, 0.897, 17.228], ["Al", 2.131, 4.348, 19.386], ["Al", -0.269, -0.657, 18.866], ["Al", 2.131, 1.156, 19.471], ["Al", -0.269, 2.534, 18.782]]}}, "notes_on_the_results": {"doubts": ["Its disturbed atoms lie in separate layers, or spread over more than 9 Å, so it may include a fault beside the named boundary, and its values are those of the whole.", "The dilute search set a lower form aside, since the host changed in it or the guest left."]}, "run_times": ["r²SCAN relaxation between two leads, in our DFT code (114 atoms): 16 s on one H200.", "r²SCAN relaxation of a bicrystal and its third vector, in our DFT code (168 atoms): 117 s on 32 vCPUs (AMD EPYC 9755).", "r²SCAN relaxation of a bicrystal and its third vector, in our DFT code (168 atoms): 11 s on one H100.", "r²SCAN relaxation between two leads, in our DFT code (228 atoms): 218 s on 32 vCPUs (AMD EPYC 9755).", "r²SCAN transmission in our DFT code, 2 runs (162 to 324 atoms): 82 to 319 s each on one H100.", "PBEsol transmission in our DFT code (324 atoms): 225 s on one H100.", "LAK transmission in our DFT code, 2 runs (162 to 324 atoms): 117 to 381 s each on one H100.", "PBEsol transmission in our DFT code (162 atoms): 914 s on 32 vCPUs (AMD EPYC 9755)."]}